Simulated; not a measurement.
{"formula": "Fr3RbTe2", "space_group": "P-4m2", "property": "refractive index and optical absorption", "method": {"name": "r²SCAN+rVV10 by independent particles, moved to HSE06's gap, without excitons, local fields, phonons or spin–orbit coupling", "program": "dft", "known_error": "In our tests on 54 crystals with direct gaps over 1.2 eV, it missed the refractive index measured below the gap by 3% on average, while Abbe numbers were about a quarter too high, and absorption near the edge was often only half the measured."}, "notes": ["If p, d or f levels of Te form a band edge, spin–orbit coupling mixes them, which can brighten a weak or forbidden transition, though not one that parity forbids.", "The onsets share the error of HSE06's gap. In our tests on 150 semiconductors to which it gave 1 to 4 eV, HSE06 missed the measured gap by 0.3 eV on average, and was up to about 1 eV too narrow in ionic ones.", "The remaining notes are on the crystal's structure and ground state.", "Nearly all the compounds of Fr from which the hull is built are copies of like elements' compounds, so a missing competing phase is likelier than usual.", "The gap in r²SCAN+rVV10 is typically 20 to 30% too narrow, by our tests."], "caution": "Some of these results are doubtful; see the notes after them.", "values": {"refractive_index_at_long_wavelengths": 1.96, "electronic_permittivity": 3.83, "refractive_index_at_589_nm": 2.1, "refractive_index_at_589_nm_by_polarisation": {"across c": 2.1, "along c": 2.11}, "birefringence_at_long_wavelengths": 0.001, "birefringence_at_589_nm": 0.002, "abbe_number": null, "onset_of_direct_absorption_at_1_per_μm_eV": 2.7, "onset_above_band_gap_eV": 0.58, "onset_of_direct_absorption_at_10_per_μm_eV": 3.31, "direct_absorption_at_589_nm_per_μm": 0, "efficiency_of_an_ideal_solar_cell_0.5_μm_thick_by_direct_absorption_percent": 6.9}, "structure": {"cell": {"a": 6.288, "c": 8.882}, "sites": [["Fr", "1a", 0, 0, 0], ["Fr", "1b", 0.5, 0.5, 0], ["Fr", "1c", 0.5, 0.5, 0.5], ["Rb", "1d", 0, 0, 0.5], ["Te", "2g", 0, 0.5, 0.2584]], "relaxed_in": "r²SCAN+rVV10", "starting_structure": "a guess, made by putting other elements into another crystal's structure, with its cell estimated from like compounds, by learned potentials and a fit to DFT's volumes"}, "ground_state": {"method": "r²SCAN+rVV10", "program": "dft", "energy_above_hull_meV_per_atom": 46, "magnetic_order": "none"}, "notes_on_the_results": {"notes": ["Every transition is moved up by 0.50 eV, which makes the least direct gap 2.22 eV, as in HSE06. The band gap in HSE06 is 2.12 eV, and without phonons nothing is absorbed between the two.", "The transition across r²SCAN+rVV10's least direct gap, at Γ, is weak: its Kane energy 2|p|²/m is 0.02 eV, as a mean over polarisations (0.03 across c and 0.00 along c). That is summed over the 2 transitions within about 0.03 eV of the lowest. The first transition at that point whose mean Kane energy is 1 eV or more lies 0.48 eV higher.", "Direct absorption that is under 1 per μm, but can still matter in a thick piece, begins at the least direct gap of 2.22 eV.", "The polarisations' onsets lie close together: their spread, from where one reaches 1 per μm to where all do, is 0.01 eV.", "Up to 9 eV, the mean ε₂, smoothed by 0.1 eV, has peaks of 4.8 at 3.9 eV, 6.7 at 4.9 eV, 2.4 at 6.6 eV and 3.9 at 7.3 eV.", "The mean index rises by 0.1721 from 656 to 486 nm, for an Abbe number of 6.4, which doesn't count, since the crystal absorbs at or near those wavelengths.", "Sunlight (AM1.5G) offers 12.1 mA/cm² above the band gap of 2.12 eV, of which a film 500 nm thick on a mirror, with no reflection at its front, absorbs 4.2 by direct transitions. With only the radiative loss of a perfect absorber with that gap, a film's efficiency would be 6.9%.", "Spin–orbit coupling, which is left out, narrows the least direct gap by 0.12 eV, and may move the onsets by as much. The absorption at 589 nm could then be much stronger."]}, "run_times": {"this_property": ["HSE06 single point with band energies (6 atoms, 32 k-points, bands at 1 k-point): 18 s on 16 vCPUs (Intel Xeon).", "r²SCAN+rVV10 single point with independent-particle optics, 2 runs (6 atoms, 64 k-points): 45 s (1 k-point for the optics, 17 empty bands) and 5.4 min (57 empty bands, k·p interpolation between the k-points) on 4 vCPUs (Intel Xeon).", "Together these used 29 vCPU-minutes."]}}